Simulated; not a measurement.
{"formula": "Mo3Mn3B8", "space_group": "Pmm2", "property": "plasma frequency and Fermi velocity", "method": {"name": "r²SCAN", "program": "The DFT code and BoltzTraP2 26.3.1", "known_error": "In our tests on 28 metals, its plasma frequencies missed the measured ones by 13% in the median and were mostly too high, most of all in the magnets Fe and FeSn, at 1.7 and 2.6 times the measured."}, "notes": ["BoltzTraP2 interpolated the bands from 2706 irreducible k-points. The sums over the Fermi surface are at 300 K, without spin–orbit coupling. The plasma frequency is Drude's, unscreened. All electrons are taken to have one mean free path λ, which isn't calculated. Correlations that make electrons heavier are left out.", "These are the figures of the magnetic order that is given, and can change much with that order.", "The remaining notes are on the crystal's structure and ground state.", "r²SCAN can give a metal moments that are too large, or that the real one lacks, and can choose the wrong order."], "caution": "The crystal's structure or ground state is in some doubt; see the notes after the results.", "structure": {"cell": {"a": 3.027, "b": 3.113, "c": 13.175}, "sites": [["Mo", "1a", 0, 0, 0], ["Mo", "1b", 0, 0.5, 0.3168], ["Mo", "1c", 0.5, 0, 0.8072], ["Mn", "1a", 0, 0, 0.6225], ["Mn", "1d", 0.5, 0.5, 0.135], ["Mn", "1d", 0.5, 0.5, 0.4993], ["B", "1a", 0, 0, 0.1752], ["B", "1a", 0, 0, 0.4592], ["B", "1b", 0, 0.5, 0.7364], ["B", "1b", 0, 0.5, 0.8748], ["B", "1c", 0.5, 0, 0.2479], ["B", "1c", 0.5, 0, 0.3868], ["B", "1d", 0.5, 0.5, 0.6645], ["B", "1d", 0.5, 0.5, 0.9504]], "relaxed_in": "r²SCAN", "starting_structure": "a calculated one from the Materials Project"}, "values": {"plasma_frequency_eV": 3.5, "rms_fermi_velocity_1e5_m_per_s": 3.48, "resistivity_times_mean_free_path_1e-16_ohm_m2": 15.4, "lowest_plasma_frequency_eV": 1.32, "highest_plasma_frequency_eV": 4.32, "resistivity_times_mean_free_path_along_best_axis_1e-16_ohm_m2": 10.6, "resistivity_times_mean_free_path_along_worst_axis_1e-16_ohm_m2": 78.8}, "ground_state": {"method": "r²SCAN", "program": "dft", "energy_above_hull_meV_per_atom": 26, "magnetic_order": "antiferromagnetic", "kind_of_order_is_decided_in_this_method": false}, "notes_on_the_results": {"notes": ["The plasma frequency is 4.32 eV along a, 4.03 along b and 1.32 along c, with a root mean square of 3.50. On their own k-mesh, these sums have 0.34 states per eV and atom at the Fermi level.", "The resistivity times λ is 10.6 × 10⁻¹⁶ Ω m² along a, 11.3 along b and 78.8 along c, with a harmonic mean of 15.4.", "The remaining notes are on the crystal's structure and ground state.", "The magnetic order is undecided, since the lowest states are too close to rank with confidence."]}, "run_times": {"this_property": ["r²SCAN single point with band energies, 18 runs (28 atoms, 364 k-points, spin-polarised): from 46 s (bands at 90 k-points) to 3.0 min (bands at 386 k-points) on 16 vCPUs (AMD EPYC), summing to 41 min.", "BoltzTraP2, band interpolation and Boltzmann transport, 5 runs (28 atoms, 28 bands): from 7 s (90 irreducible k-points) to 75 s (2,706 irreducible k-points) on 4 vCPUs (AMD EPYC), summing to 1.9 min.", "Together these used 11 vCPU-hours."]}}